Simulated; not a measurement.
{"formula": "CaB4S7", "space_group": "Pmn2_1", "property": "lattice thermal conductivity", "of": {"temperature_K": 300}, "method": {"name": "the phonons' Boltzmann equation with three-phonon, four-phonon and isotope scattering, and wave-like tunnelling between branches, on forces from r²SCAN", "program": "The DFT code, phono3py 4.13 and FourPhonon 1.3, with our own scripts for the force constants", "known_error": "In our test of r²SCAN near 300 K on 44 crystals that are bonded in three dimensions, it lay typically 13% above single crystals' measured values and 50% above polycrystals', and one in ten was off by a factor of 2."}, "notes": ["The crystal is taken as perfectly ordered, and any mixing of its elements on one kind of site, as in a solid solution, would usually lower the conductivity, and greatly if their masses differ widely.", "The conductivity is a mean over directions, for the perfect lattice as it is at 0 K, whether or not that survives to this temperature.", "The force constants were fitted to the forces in 70 randomly displaced supercells, with Born charges found by perturbation theory with r²SCAN.", "The strongest bonds set the cubic forces' share, which says little of a loosely held atom.", "The carriers' medians are weighted by the heat that each mode carries, and that of the free path needn't be the product of the other two. These medians follow whichever modes still carry the heat, so more scattering can raise them.", "The carriers' speed along a direction is only its part that way, and the figures that name no direction are of the mean.", "Branches are counted from the lowest at each wavevector.", "The phonons' mesh has 243 wavevectors, and a listed mode's share of the heat is that of all its equivalent wavevectors together. The modes nearest Γ also stand for the longer waves that the mesh misses, so their shares, and those of the lowest frequencies, depend on the mesh.", "Tunnelling between branches is in the conductivity, and is left out of the shares of the heat and of the medians.", "An element's sites are numbered in the order in which the structure lists them.", "Wavevectors q are in the reciprocal axes of the conventional cell.", "The remaining notes are on the crystal's structure and ground state.", "The gap in r²SCAN is typically 20 to 30% too narrow, by our tests."], "values": {"conductivity_W_per_m_K": 2.7, "conductivity_by_axis_W_per_m_K": {"a": 1.5, "b": 2.8, "c": 3.8}, "isotopically_pure_conductivity_W_per_m_K": 2.8, "conductivity_in_100_nm_grains_W_per_m_K": 2.3, "conductivity_by_axis_within_one_100_nm_grain_W_per_m_K": {"a": 1.3, "b": 2.4, "c": 3.1}, "frequency_below_which_heat_is_carried_in_100_nm_grains_cm-1": {"50%": 204, "90%": 356}, "percent_of_heat_by_the_lowest_three_branches_in_100_nm_grains": 27, "lattice_thermal_diffusivity_mm2_per_s": 1.4, "isochoric_heat_capacity_MJ_per_m3_K": 1.93, "heat_carriers": {"median_free_path_nm": 5.9, "median_speed_km_per_s": 2.4, "median_lifetime_ps": 2.7, "percent_of_heat_capacity_that_carries_half_the_heat": 3.4}, "heat_carriers_along_the_best_direction": {"median_speed_km_per_s": 2.2, "median_lifetime_ps": 2.7, "percent_of_heat_capacity_that_carries_half_the_heat": 2.0}, "heat_carriers_along_the_worst_direction": {"median_speed_km_per_s": 1.7, "median_lifetime_ps": 3.0, "percent_of_heat_capacity_that_carries_half_the_heat": 0.4}, "frequency_below_which_heat_is_carried_cm-1": {"50%": 134, "90%": 345}, "percent_of_heat_by_frequency_cm-1": {"0 to 50": 27, "50 to 100": 16, "100 to 150": 10, "150 to 200": 5, "200 to 250": 6, "250 to 300": 11, "300 to 350": 17, "350 to 400": 5, "over 400": 4}, "percent_of_heat_by_branch": {"1": 16, "2": 14, "3": 7, "4": 2, "5": 2, "6": 2, "7 to 72": 57}, "modes_that_carry_the_most_heat": [{"branch": 3, "at": "q = (0, 0, 1/9)", "equivalent_wavevectors": 2, "frequency_cm-1": 53, "speed_km_per_s": 7.1, "lifetime_ps": 14, "percent_of_heat": 4.6}, {"branch": 2, "at": "q = (0, 0, 1/9)", "equivalent_wavevectors": 2, "frequency_cm-1": 28, "speed_km_per_s": 3.8, "lifetime_ps": 39, "percent_of_heat": 3.7}, {"branch": 1, "at": "q = (0, 1/9, 1/9)", "equivalent_wavevectors": 4, "frequency_cm-1": 37, "speed_km_per_s": 3.7, "lifetime_ps": 19, "percent_of_heat": 3.0}, {"branch": 1, "at": "q = (0, 1/9, 0)", "equivalent_wavevectors": 2, "frequency_cm-1": 25, "speed_km_per_s": 3.6, "lifetime_ps": 34, "percent_of_heat": 2.8}, {"branch": 2, "at": "q = (0, 1/9, 0)", "equivalent_wavevectors": 2, "frequency_cm-1": 27, "speed_km_per_s": 3.9, "lifetime_ps": 30, "percent_of_heat": 2.7}, {"branch": 1, "at": "q = (1/3, 0, 0)", "equivalent_wavevectors": 2, "frequency_cm-1": 33, "speed_km_per_s": 3.8, "lifetime_ps": 20, "percent_of_heat": 2.5}, {"branch": 1, "at": "q = (0, 0, 1/9)", "equivalent_wavevectors": 2, "frequency_cm-1": 27, "speed_km_per_s": 3.8, "lifetime_ps": 19, "percent_of_heat": 1.8}, {"branch": 2, "at": "q = (1/3, 1/9, 0)", "equivalent_wavevectors": 4, "frequency_cm-1": 45, "speed_km_per_s": 3.6, "lifetime_ps": 9.3, "percent_of_heat": 1.6}], "heat_capacity_weighted_anharmonic_linewidth_percent_of_frequency": 2.5, "cubic_forces_at_classical_thermal_displacements_percent_of_harmonic": 13, "four_phonon_percent_of_heat_carrying_phonons_scattering": 11, "tunnelling_percent_of_conductivity": 14}, "structure": {"cell": {"a": 13.165, "b": 5.469, "c": 5.27}, "sites": [["Ca", "2a", 0, 0.1569, 0], ["B", "4b", 0.1228, 0.6694, 0.3721], ["B", "4b", 0.2475, 0.1744, 0.389], ["S", "2a", 0, 0.8238, 0.4878], ["S", "4b", 0.1232, 0.3328, 0.4668], ["S", "4b", 0.1255, 0.7124, 1.0106], ["S", "4b", 0.2402, 0.8385, 0.5111]], "relaxed_in": "r²SCAN", "starting_structure": "a calculated one from the Alexandria database"}, "ground_state": {"method": "r²SCAN", "program": "dft", "energy_above_hull_meV_per_atom": 43, "magnetic_order": "none"}, "notes_on_the_results": {"notes": ["The conductivity would be 16% higher without four-phonon scattering, and 1% lower in the relaxation-time approximation.", "Our own correction for the longest sound waves, which phono3py's mesh samples poorly, gives 10% of the conductivity.", "The grains' walls are taken to scatter every phonon. The conductivity in grains includes 0.37 W/(m K) of tunnelling, which was calculated again with the walls' scattering added to the modes' widths. The values by axis within one grain include tunnelling.", "Tunnelling isn't calculated again for the mean values without four-phonon scattering and with one isotope of each element, but is held at 0.37 W/(m K).", "By the fitted force constants, the lowest optical mode at Γ is 60 cm⁻¹, moving the atoms mostly along c, with 95% of its kinetic energy on Ca; and the lowest mode of the waves that double the cell, at q = (1/2, 0, 0), is 47 cm⁻¹, with 62% of its kinetic energy on S (20% on S2 and 19% on S3), 26% on Ca and 11% on B. A mode can be low because its atoms are heavy, so these shares needn't show which atom is held most loosely.", "A separate calculation of its harmonic spectrum, by frozen waves, found no imaginary mode at its own wavevectors."]}, "run_times": {"this_property": ["Drawing of randomly displaced supercells: 2 s on 4 vCPUs (AMD EPYC).", "r²SCAN single point, 74 runs: from 6 s (120 atoms, 3 k-points) to 92 s (120 atoms, 20 k-points) on 16 vCPUs, summing to 33 min.", "r²SCAN DFPT permittivity and Born charges with their ground state (24 atoms, 36 k-points, further k-points of its own for the field's response): 22 s on 16 vCPUs (AMD EPYC).", "phono3py and FourPhonon, phonon Boltzmann transport with three-phonon scattering and randomly sampled four-phonon processes, after a fit of force constants to given forces (24 atoms, 243 three-phonon q-points): 7.6 min on 16 vCPUs (AMD EPYC).", "Together these used 11 vCPU-hours."]}}